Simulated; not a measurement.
{"material": "amorphous SiO₂/largely crystalline HfO₂ with an oxide layer of 50% Li and 50% Lu", "family": "dipole layers between amorphous silica and largely crystalline hafnia", "design": {"dopant": "Li", "codopant": "Lu", "share": 50}, "added_cations_1e14_per_cm2": {"Li": 3.63, "Lu": 3.63}, "method": "Learned potentials made this structure. NEP89 quenched the two films, and PET-MAD relaxed them, and then, with every mass set to 25 u, melted the middle of the stack at 5000 K, held it at 3200 K for 4.5 ps, cooled it to 1400 K in 9 ps and then to 100 K, and relaxed it. r²SCAN at 500 eV (PAW, Γ point, dipole correction) then relaxed it for up to 12 steps, towards 0.12 eV/Å. Atoms tagged 0 stayed where the potentials put them, and those tagged 2 moved as one body. The undoped stacks' and crystalline oxides' values were calculated beforehand in the DFT code, with the same PAW files. A threshold shift is the vacuum step of a blank, which is the same stack with a layer of HfO₂, less this stack's.", "check_against_measurements": "This method missed its check: for six elements, differences between mean shifts were 0.32 V off, where 0.25 was allowed and predicting no change gives 0.44. That supports a large change's direction, and not its size. The other quantities are unchecked. No measured shift was compared for Li. No measured shift was compared for Lu.", "limits": "There is no silicon channel, gate metal or fixed charge, and the layer was put at the interface by hand. The potentials have no explicit long-range electrostatics. PET-MAD's energies favour large dipoles more than r²SCAN's do, so it probably exaggerates differences between layers. The slab's free faces can set its gap. The melt's height is fixed by an assumed volume for each oxide, which the added thickness mostly repeats.", "note": "This is one small glass. Its step scatters from glass to glass by 0.6 to 1.2 V, depending on the layer, so only the mean of many is a prediction. A state's shares are as the DFT code divides it among the atoms, and another division would give other shares.", "zero_of_the_shifts": "The blank only adds HfO₂ to HfO₂, which should shift nothing, yet its vacuum step lies 0.26 ± 0.05 V from that of the stack with no layer, for an unknown cause. So the zero of these shifts is unsure by about that much, and those from the blank were mostly more negative than the measured ones.", "threshold_shift_of_all_cells_V": {"mean": -0.632, "standard_error": 0.084, "cells": 128, "mean_from_the_stack_with_no_layer": -0.367}, "r2SCAN": {"vacuum_step_hafnia_less_silica_eV": -0.87, "slab_gap_eV": 4.035, "highest_filled_state_shares": {"Si": 0.02, "O": 0.93, "Hf": 0.0, "Lu": 0.03, "Li": 0.03}, "lowest_empty_state_shares": {"Si": 0.0, "O": 0.41, "Hf": 0.59, "Lu": 0.0, "Li": 0.0}, "threshold_shift_V": -1.272, "largest_force_left_eV_per_angstrom": 0.88, "dopants": {"Li": {"effective_coordination_number": 2.87, "oxygen_bond_angstrom": 1.915, "share_of_its_oxygens_on_Si": 0.8, "share_of_its_oxygens_on_Hf": 0.3}, "Lu": {"effective_coordination_number": 5.12, "oxygen_bond_angstrom": 2.204, "share_of_its_oxygens_on_Si": 0.59, "share_of_its_oxygens_on_Hf": 0.59}}, "Si_O_Si_bridges": 38, "oxygens_on_one_Si": 20, "O_O_bonds": 0}, "structure_from_the_learned_potentials": {"cell_angstrom": [10.5, 10.5, 28.0], "elements": "Si Si O O O Si O Si Si O O Si O O Si O O O O O O Si O O Si Si Si Si O O O Si O O O O Si O Si O O O O O Si O O O Si O O Si O Si O O Si O O O Si O Si O O O O O Si O Si O Hf O Hf O O O O O O O O O Hf Hf Hf Hf O O O O O O O Hf Hf Hf O O O O O Hf Hf O O O O Hf O Hf O O O Hf O Hf Hf O Hf O O Hf O O O O Hf Hf Hf O Hf O O O O O Hf O Hf O O O Lu O O Lu Lu O O Li O O Lu Li O O Li Li", "tags": "1101001110111000010010110100001001100010000000110111110001011111001110111111111111212121212221121122212222212222121221221212122121211121211112221111111111111111", "positions_angstrom": [[2.443, 0.263, 13.529], [5.683, 7.489, 9.334], [6.332, 1.3, 5.031], [0.902, 6.689, 12.05], [5.314, 8.679, 8.239], [4.929, 1.329, 5.885], [9.888, 7.814, 15.278], [7.492, 3.367, 10.268], [9.496, 8.644, 9.925], [9.841, 3.925, 6.758], [2.548, 7.032, 15.119], [8.074, 0.391, 13.189], [4.775, 4.023, 13.772], [1.359, 10.039, 5.278], [8.41, 9.022, 7.225], [3.289, 8.158, 5.458], [5.456, 6.79, 6.254], [8.411, 10.204, 14.592], [3.045, 9.826, 7.471], [9.927, 9.384, 6.796], [4.469, 6.522, 9.835], [8.284, 3.799, 7.22], [0.78, 1.958, 11.102], [1.969, 4.548, 14.468], [10.483, 0.13, 5.923], [2.407, 6.758, 18.402], [7.74, 1.018, 5.806], [6.879, 6.454, 6.949], [4.402, 2.863, 5.965], [0.426, 1.409, 6.793], [0.98, 6.466, 17.714], [3.821, 6.833, 6.237], [3.861, 0.31, 5.195], [6.351, 2.258, 10.089], [7.041, 4.527, 11.305], [8.003, 7.577, 6.62], [0.567, 2.962, 7.184], [3.082, 6.84, 7.715], [10.392, 3.102, 10.287], [7.867, 2.301, 6.792], [8.279, 9.181, 8.817], [9.19, 0.723, 5.052], [6.716, 6.516, 8.568], [3.444, 5.372, 5.611], [4.472, 10.071, 8.244], [1.948, 3.514, 6.61], [9.511, 0.495, 12.43], [4.325, 0.139, 9.727], [2.856, 9.693, 5.84], [7.041, 7.413, 13.148], [8.906, 2.589, 10.659], [3.352, 5.81, 8.909], [6.169, 8.151, 10.703], [9.0, 4.177, 14.764], [8.104, 3.951, 8.812], [0.556, 2.949, 8.802], [3.469, 4.04, 6.56], [8.729, 8.218, 11.274], [7.447, 10.14, 6.587], [7.064, 9.938, 12.25], [2.774, 8.55, 15.66], [10.402, 7.301, 9.62], [0.662, 6.125, 10.578], [10.422, 4.676, 10.661], [3.98, 4.497, 8.065], [5.157, 0.792, 7.418], [2.033, 5.651, 9.773], [7.134, 1.701, 13.171], [0.292, 0.449, 11.478], [7.414, 4.981, 6.524], [7.25, 8.359, 11.892], [4.022, 8.645, 16.822], [7.553, 4.948, 18.978], [2.406, 3.139, 19.295], [7.298, 9.624, 18.107], [3.041, 9.495, 14.331], [6.708, 8.758, 16.507], [5.901, 8.45, 19.128], [7.482, 4.274, 14.409], [1.168, 1.006, 14.23], [5.751, 5.783, 18.85], [1.517, 9.176, 16.403], [2.418, 9.545, 22.96], [4.465, 3.612, 17.283], [2.416, 2.861, 21.435], [5.328, 2.15, 13.855], [5.915, 8.11, 21.44], [9.52, 6.929, 17.054], [4.166, 6.706, 20.954], [2.619, 8.13, 19.203], [9.417, 9.541, 22.965], [7.665, 9.228, 21.148], [2.415, 1.485, 22.907], [0.209, 1.033, 17.298], [1.688, 10.27, 12.108], [4.168, 0.195, 22.532], [0.977, 2.916, 14.87], [9.284, 2.442, 17.51], [2.416, 6.735, 22.91], [0.666, 9.228, 21.145], [0.669, 6.707, 20.953], [7.57, 3.634, 17.436], [0.666, 3.978, 21.142], [5.916, 2.862, 21.435], [7.667, 0.194, 22.533], [2.414, 4.293, 22.961], [7.664, 6.708, 20.954], [5.898, 3.264, 19.379], [4.165, 1.457, 20.951], [7.666, 5.445, 22.534], [0.668, 1.456, 20.949], [9.416, 2.86, 21.434], [9.457, 3.254, 19.352], [5.917, 4.289, 22.964], [7.601, 6.421, 17.416], [4.166, 5.445, 22.536], [7.667, 1.456, 20.95], [5.682, 7.076, 17.085], [0.667, 5.444, 22.532], [9.416, 6.732, 22.908], [1.972, 1.91, 17.741], [4.166, 3.979, 21.147], [9.412, 5.785, 18.956], [9.416, 8.11, 21.439], [9.174, 8.864, 17.769], [4.169, 9.231, 21.143], [9.416, 1.48, 22.903], [9.436, 2.717, 15.471], [2.417, 8.111, 21.438], [4.096, 9.555, 18.709], [0.667, 0.195, 22.531], [2.794, 0.414, 18.618], [4.203, 4.521, 19.016], [3.714, 1.183, 13.138], [5.916, 9.539, 22.969], [3.658, 6.155, 17.53], [9.417, 4.291, 22.962], [2.582, 2.408, 15.963], [6.029, 2.208, 17.515], [0.614, 3.617, 17.371], [0.572, 4.684, 19.079], [5.917, 1.479, 22.902], [7.667, 3.979, 21.145], [5.913, 6.73, 22.91], [3.748, 4.923, 15.518], [5.574, 0.411, 18.336], [5.442, 6.214, 15.385], [6.375, 5.355, 13.115], [0.693, 6.258, 14.097], [5.568, 1.704, 15.684], [10.456, 9.948, 10.212], [2.962, 10.044, 10.745], [9.593, 5.333, 15.754], [2.406, 5.539, 19.502], [10.124, 9.88, 15.942], [7.619, 8.444, 14.779], [10.153, 4.176, 13.62], [7.892, 1.004, 17.55], [4.893, 2.04, 9.129], [6.118, 0.534, 10.727]]}, "structure_after_r2SCAN": {"cell_angstrom": [10.5, 10.5, 28.0], "elements": "Si Si O O O Si O Si Si O O Si O O Si O O O O O O Si O O Si Si Si Si O O O Si O O O O Si O Si O O O O O Si O O O Si O O Si O Si O O Si O O O Si O Si O O O O O Si O Si O Hf O Hf O O O O O O O O O Hf Hf Hf Hf O O O O O O O Hf Hf Hf O O O O O Hf Hf O O O O Hf O Hf O O O Hf O Hf Hf O Hf O O Hf O O O O Hf Hf Hf O Hf O O O O O Hf O Hf O O O Lu O O Lu Lu O O Li O O Lu Li O O Li Li", "tags": "1101001110111000010010110100001001100010000000110111110001011111001110111111111111212121212221121122212222212222121221221212122121211121211112221111111111111111", "positions_angstrom": [[2.72, 0.191, 13.312], [5.688, 7.496, 9.33], [6.332, 1.3, 5.031], [0.752, 6.841, 11.881], [5.314, 8.679, 8.239], [4.929, 1.329, 5.885], [9.494, 7.69, 15.226], [7.5, 3.425, 10.292], [9.539, 8.669, 9.872], [9.841, 3.925, 6.758], [2.281, 6.937, 14.852], [8.259, 0.336, 13.14], [4.617, 3.897, 13.484], [1.359, 10.039, 5.278], [8.41, 9.022, 7.225], [3.289, 8.158, 5.458], [5.456, 6.79, 6.254], [8.41, 10.124, 14.554], [3.045, 9.826, 7.471], [9.927, 9.384, 6.796], [4.486, 6.522, 9.835], [8.284, 3.799, 7.22], [0.786, 2.072, 11.199], [1.763, 4.69, 13.524], [10.483, 0.13, 5.923], [2.103, 6.526, 18.13], [7.74, 1.018, 5.806], [6.879, 6.454, 6.949], [4.402, 2.863, 5.965], [0.426, 1.409, 6.793], [0.628, 6.32, 17.521], [3.821, 6.833, 6.237], [3.861, 0.31, 5.195], [6.365, 2.306, 10.144], [7.012, 4.587, 11.303], [8.003, 7.577, 6.62], [0.567, 2.962, 7.184], [3.082, 6.84, 7.715], [10.387, 3.161, 10.269], [7.867, 2.301, 6.792], [8.279, 9.181, 8.817], [9.19, 0.723, 5.052], [6.716, 6.516, 8.568], [3.444, 5.372, 5.611], [4.472, 10.071, 8.244], [1.948, 3.514, 6.61], [9.785, 0.433, 12.543], [4.466, 0.199, 9.697], [2.856, 9.693, 5.84], [7.053, 7.403, 13.087], [8.917, 2.642, 10.683], [3.371, 5.816, 8.906], [6.169, 8.183, 10.693], [8.756, 4.023, 14.55], [8.104, 3.951, 8.812], [0.556, 2.949, 8.802], [3.469, 4.04, 6.56], [8.775, 8.09, 11.176], [7.447, 10.14, 6.587], [7.287, 9.928, 12.124], [2.598, 8.448, 15.41], [10.457, 7.374, 9.436], [0.642, 6.203, 10.434], [10.381, 4.765, 10.521], [3.98, 4.497, 8.065], [5.157, 0.792, 7.418], [2.053, 5.665, 9.768], [7.412, 1.691, 13.066], [0.466, 0.448, 11.433], [7.414, 4.981, 6.524], [7.325, 8.327, 11.826], [3.786, 8.431, 16.616], [7.218, 4.586, 18.709], [2.122, 2.829, 19.087], [7.08, 9.373, 18.099], [3.11, 9.379, 14.143], [6.582, 8.502, 16.454], [5.493, 8.166, 18.879], [7.185, 4.002, 14.297], [1.629, 1.168, 13.902], [5.404, 5.462, 18.585], [1.288, 9.105, 15.997], [2.056, 9.221, 22.711], [3.993, 3.113, 17.13], [2.054, 2.537, 21.186], [5.552, 2.167, 13.583], [5.554, 7.786, 21.191], [9.149, 6.674, 16.923], [3.805, 6.382, 20.705], [2.332, 7.927, 18.916], [9.056, 9.217, 22.716], [7.304, 8.904, 20.899], [2.054, 1.16, 22.658], [0.153, 0.962, 17.115], [1.904, 10.257, 11.889], [3.807, -0.129, 22.283], [0.818, 3.026, 13.908], [9.115, 2.257, 17.197], [2.055, 6.411, 22.661], [0.305, 8.904, 20.896], [0.308, 6.383, 20.704], [7.252, 3.276, 17.139], [0.304, 3.654, 20.893], [5.555, 2.537, 21.186], [7.306, -0.13, 22.284], [2.052, 3.969, 22.712], [7.303, 6.384, 20.705], [5.584, 2.986, 19.13], [3.804, 1.133, 20.702], [7.305, 5.12, 22.284], [0.307, 1.132, 20.7], [9.055, 2.536, 21.185], [9.007, 3.026, 19.121], [5.556, 3.965, 22.715], [7.256, 6.039, 17.166], [3.804, 5.121, 22.286], [7.306, 1.132, 20.701], [5.398, 6.851, 16.907], [0.306, 5.12, 22.283], [9.055, 6.407, 22.658], [1.877, 2.06, 17.245], [3.805, 3.655, 20.898], [9.013, 5.576, 18.812], [9.055, 7.786, 21.19], [8.949, 8.529, 17.906], [3.808, 8.907, 20.894], [9.055, 1.156, 22.654], [9.481, 2.616, 15.1], [2.056, 7.787, 21.188], [3.783, 9.445, 18.461], [0.306, -0.129, 22.282], [2.898, 0.416, 17.59], [3.853, 4.219, 18.776], [4.136, 0.834, 12.779], [5.554, 9.215, 22.72], [3.319, 5.888, 17.223], [9.056, 3.967, 22.713], [1.998, 3.191, 15.522], [5.71, 1.902, 17.284], [0.258, 3.52, 17.366], [0.176, 4.539, 18.979], [5.556, 1.155, 22.653], [7.306, 3.655, 20.896], [5.552, 6.406, 22.661], [3.301, 4.904, 15.007], [5.451, 0.162, 18.278], [5.158, 6.089, 15.116], [6.184, 5.386, 13.111], [0.347, 6.337, 13.839], [5.404, 1.546, 15.383], [10.42, 10.021, 10.19], [3.767, 10.3, 11.253], [9.306, 5.147, 15.588], [2.09, 5.301, 19.233], [9.812, 9.688, 16.146], [7.579, 8.363, 14.718], [9.719, 4.325, 13.268], [7.852, 0.629, 17.338], [4.939, 2.027, 9.15], [6.38, 0.526, 10.574]]}, "run_times": ["melt and quench of 2 cells with the learned potential PET-MAD, 64 runs (160 atoms): 1,886 to 5,383 s each on 4 vCPUs (AMD EPYC, Intel Xeon).", "r²SCAN relaxation, 128 runs (160 atoms): 102 to 1,441 s each on 16 vCPUs (AMD EPYC, Intel Xeon).", "HSE06 single point, 4 runs (160 atoms): 375 to 519 s each on 16 vCPUs (AMD EPYC)."]}